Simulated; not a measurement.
{"formula": "C6H3B3F9K3", "space_group": "P-1", "property": "effective masses", "method": {"name": "r²SCAN+rVV10 without spin–orbit coupling or phonons, as the bare bands' conductivity masses, averaged over each edge's carriers at 300 K", "program": "The DFT code and BoltzTraP2 26.3.1"}, "notes": ["A carrier's mass is the harmonic mean over directions.", "The distance to the next band is the least at one k-point, among the states within 0.1 eV of the edge.", "A density-of-states mass gives the effective density of states at 300 K, and can lie under the conductivity mass where a band isn't parabolic.", "Values are capped at 50 mₑ. A heavier mass is only rough, and the interpolation's noise can make it far too light.", "Coordinates of k are in the reciprocal axes of the conventional cell.", "The remaining notes are on the crystal's structure and ground state.", "The gap in r²SCAN+rVV10 is typically 20 to 30% too narrow, by our tests."], "caution": "Some of these results are doubtful; see the notes after them.", "structure": {"cell": {"a": 7.207, "b": 8.777, "c": 11.027, "alpha": 68.32, "beta": 75.05, "gamma": 70.95}, "sites": [["K", "2i", 0.0401, 0.2696, 0.227], ["K", "2i", 0.2623, 0.11, 0.5965], ["K", "2i", 0.285, 0.7943, 0.0437], ["B", "2i", 0.1747, 0.2174, 0.923], ["B", "2i", 0.2022, 0.7995, 0.4394], ["B", "2i", 0.4939, 0.2915, 0.2358], ["C", "2i", 0.344, 0.3028, 0.8257], ["C", "2i", 0.3561, 0.4581, 0.8266], ["C", "2i", 0.3609, 0.6985, 0.3463], ["C", "2i", 0.3594, 0.5411, 0.3429], ["C", "2i", 0.4911, 0.2258, 0.7406], ["C", "2i", 0.5023, 0.5389, 0.7445], ["H", "2i", 0.252, 0.5144, 0.8988], ["H", "2i", 0.2442, 0.4812, 0.4091], ["H", "2i", 0.4967, 0.0982, 0.745], ["F", "2i", 0.0005, 0.3412, 0.9554], ["F", "2i", 0.0643, 0.7073, 0.5281], ["F", "2i", 0.0846, 0.9535, 0.3606], ["F", "2i", 0.1144, 0.1203, 0.8676], ["F", "2i", 0.2352, 0.1042, 0.0458], ["F", "2i", 0.2939, 0.8472, 0.5141], ["F", "2i", 0.309, 0.8113, 0.7906], ["F", "2i", 0.3891, 0.186, 0.3438], ["F", "2i", 0.4027, 0.329, 0.1235]], "relaxed_in": "r²SCAN+rVV10", "starting_structure": "a measured one from the Crystallography Open Database"}, "values": {"electron_mass_mₑ": 19, "electron_masses_by_direction_mₑ": {"at 18° from [101]": 12, "at 13° from [11−1]": 24, "at 25° from [1−10]": 36}, "electron_density_of_states_mass_mₑ": 14, "effective_density_of_conduction_states_at_300_K_per_cm3": 1.3e+21, "conduction_bottom_at": "zone-boundary point k = (0.5, 0.5, 0.5)", "distance_to_the_next_conduction_band_eV": 0.0, "hole_mass_mₑ": "over 50", "hole_masses_by_direction_mₑ": {"at 8° from c": 30, "at 14° from the normal to the ac plane": "over 50", "at 15° from a": "over 50"}, "hole_density_of_states_mass_mₑ": 19, "effective_density_of_valence_states_at_300_K_per_cm3": 2e+21, "valence_top_at": "zone-boundary point k = (0, 0.5, 0)", "distance_to_the_next_valence_band_eV": 0.02}, "ground_state": {"method": "r²SCAN+rVV10", "program": "dft", "energy_above_hull_meV_per_atom": 89, "magnetic_order": "none"}, "notes_on_the_results": {"notes": ["Holes, whose edge lies at the zone-boundary point k = (0, 0.5, 0): 30.3 mₑ at 8° from c, 110 at 14° from the normal to the ac plane and 450 at 15° from a, with a harmonic mean of 67. Their density-of-states mass, with all bands and valleys, is 18.6 mₑ. At the edge's own wavevector, the next band lies 0.08 eV lower. Among the states within 0.1 eV of the edge, that vertical distance falls to about 0.02 eV.", "A check of the slopes at some points suggests that the interpolation makes the electrons about 10% too heavy.", "The remaining notes are on the crystal's structure and ground state.", "Its volume ends 6% smaller than in the measured structure from which it began."], "on_the_method": {"known_error": "We have no test on bands as narrow as its electrons' and holes', whose masses depend strongly on the functional, and whose real carriers often hop as small polarons."}}, "run_times": {"this_property": ["r²SCAN+rVV10 single point with band energies, 6 runs (48 atoms, 18 k-points): from 10 s (bands at 7 k-points) to 91 s (bands at 320 k-points) on 16 vCPUs, summing to 4.4 min.", "BoltzTraP2, band interpolation and Boltzmann transport (48 atoms, 8 bands, 227 irreducible k-points): 4 s on 4 vCPUs (AMD EPYC).", "Together these used 70 vCPU-minutes."]}}